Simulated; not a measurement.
{"formula": "BaSe3", "space_group": "P-42_1m", "property": "Pockels effect", "method": {"name": "r²SCAN perturbation theory for χ⁽²⁾, the Raman tensors and the Born charges, and r²SCAN+rVV10 finite displacements for the vibrations at Γ, in a clamped cell at 0 K and at low optical frequency", "program": "The DFT code, with our own scripts for combining those by Veithen, Gonze and Ghosez's formula", "known_error": "In our tests on three crystals whose gaps in r²SCAN are under 1.5 eV, CdSe's r was 0.9 times the measured one, GaAs's 1.4 times, and CuCl's had the wrong sign."}, "notes": ["r is in Voigt's notation, with x, y and z along a, b and c. Symmetry gives the entries that aren't listed, and all change sign in the inverted crystal.", "Each largest value is over all polarisations of the light and directions of the field. The field's sense, which isn't given, is the one that makes r positive, and its parts' signs follow that.", "A field E changes the refractive index n by −n³rE/2.", "A direction in square brackets is a lattice vector's.", "The remaining notes are on the crystal's structure and ground state.", "The gap in r²SCAN+rVV10 is typically 20 to 30% too narrow, by our tests."], "caution": "The crystal's structure or ground state is in some doubt; see the notes after the results.", "values": {"largest_r_pm_per_V": 1.06, "largest_n3r_pm_per_V": 21.0, "largest_n3r_over_the_permittivity_along_the_field_pm_per_V": 1.7, "of_the_largest_r": {"light_polarised": "along [111]", "field": "at θ = 32° from z and φ = 45° from x", "electrons_part_pm_per_V": 0.61, "ions_part_pm_per_V": 0.44, "clamped_permittivity_along_the_field": 12.7, "vibrations_that_give_most": [{"frequency_cm-1": 240, "part_pm_per_V": 0.99, "kinetic_energy": "100% on Se"}, {"frequency_cm-1": 123, "part_pm_per_V": -0.95, "kinetic_energy": "93% on Se"}, {"frequency_cm-1": 90, "part_pm_per_V": 0.32, "kinetic_energy": "56% on Ba and 44% on Se"}]}, "of_the_largest_n3r": {"light_polarised": "along [110]", "field": "along c", "refractive_index": 2.711, "r_pm_per_V": 1.05, "electrons_part_pm_per_V": 0.55, "ions_part_pm_per_V": 0.5, "vibrations_that_give_most": [{"frequency_cm-1": 240, "part_pm_per_V": 1.36, "kinetic_energy": "100% on Se"}, {"frequency_cm-1": 123, "part_pm_per_V": -1.3, "kinetic_energy": "93% on Se"}]}, "r_pm_per_V": {"r63": 1.05, "r41": 0.79}, "electrons_parts_pm_per_V": {"r63": 0.55, "r41": 0.57}, "ions_parts_pm_per_V": {"r63": 0.5, "r41": 0.22}, "refractive_indices_for_light_polarised": {"across c": 2.711, "along c": 2.654}}, "structure": {"cell": {"a": 7.297, "c": 4.233}, "sites": [["Ba", "2a", 0, 0, 0], ["Se", "2c", 0, 0.5, 0.1713], ["Se", "4e", 0.1917, 0.6917, 0.4848]], "relaxed_in": "r²SCAN+rVV10", "starting_structure": "a measured one from the Crystallography Open Database"}, "ground_state": {"method": "r²SCAN+rVV10", "program": "dft", "energy_above_hull_meV_per_atom": 0, "magnetic_order": "none"}, "notes_on_the_results": {"notes": ["The electrons' response keeps r²SCAN's own gap, which is about 1.4 eV on its k-mesh, though a mesh can miss the band edges. The cell is clamped, as above its acoustic resonances, so the part that a piezoelectric strain adds is left out.", "The ratio of n³r to the clamped permittivity along the field is largest for about the same light and field as n³r.", "The remaining notes are on the crystal's structure and ground state.", "Learned potentials relaxed some other structures of this formula and put them higher, and DFT didn't calculate them, so one may still be lower."]}, "run_times": {"this_property": ["r²SCAN DFPT Raman tensors and χ⁽²⁾ with their ground state (8 atoms, 96 k-points, 200-point k-mesh for the density and further k-points of its own for the field's response): 2.0 min on 16 vCPUs (AMD EPYC).", "r²SCAN+rVV10 finite-difference Γ-point phonons with their ground state (8 atoms, 90 k-points): 48 s on 16 vCPUs (AMD EPYC).", "r²SCAN DFPT permittivity and Born charges with their ground state (8 atoms, 90 k-points, further k-points of its own for the field's response): 27 s on 16 vCPUs (AMD EPYC).", "Together these used 53 vCPU-minutes."]}}